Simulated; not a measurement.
{"formula": "CaPtIn4", "space_group": "Cmcm", "property": "relaxed structure and formation energy", "method": {"name": "r²SCAN", "program": "our DFT code", "known_error": "On alloys and other crystals with few anions or none in our tests, it missed measured formation enthalpies by 0.05 eV per atom and volumes by 1.5% on average. Its competing phases and elements may have used any of our builds. Put on one zero, their energies agreed within 0.13 meV per atom in nine of ten, but about one magnetic run in fifty ended in another state."}, "notes": ["A learned potential took the relaxation's first steps, and DFT finished it. No distortion of lower symmetry was looked for, except any that an order of spins or orbitals brings, so the crystal may be unstable against one.", "The values with spin–orbit coupling rest on a further run, with no atom moved. All the others leave it out.", "The hull is built from a list of measured and predicted phases of these elements, in the same method. Most of those were relaxed by a learned potential and then loosely by DFT, which in a few left the potential's cell as it was.", "In our tests the cohesive energies of 22 transition metals missed by 0.4 eV per atom on average, and a compound carries its elements' errors in proportion.", "The states at the Fermi level are averaged over about 0.1 eV.", "A label such as In1 counts that element's sites, in the structure's order.", "The formation energy is relative to fcc Ca, fcc Pt and tetragonal In.", "Our list of phases has no other structure of this formula, so none was compared."], "structure": {"cell": {"a": 4.473, "b": 16.647, "c": 7.608}, "sites": [["Ca", "4c", 0, 0.3698, 0.25], ["Pt", "4c", 0, 0.7265, 0.25], ["In", "4a", 0, 0, 0], ["In", "4c", 0, 0.564, 0.25], ["In", "8f", 0, 0.1825, 0.0485]], "relaxed_in": "r²SCAN", "before_relaxation": {"source": "a calculated one from the Alexandria database", "space_group": "Cmcm", "cell": {"a": 4.503, "b": 16.856, "c": 7.65}, "sites": [["Ca", "4c", 0, 0.3696, 0.25], ["Pt", "4c", 0, 0.7269, 0.25], ["In", "4a", 0, 0, 0], ["In", "4c", 0, 0.5643, 0.25], ["In", "8f", 0, 0.1819, 0.0476]]}}, "values": {"formation_energy_eV_per_atom": -0.594, "energy_above_hull_meV_per_atom": 7, "cohesive_energy_eV_per_atom": 3.49, "band_gap_eV": 0.0, "states_at_fermi_level_per_eV_per_atom": 0.3, "unenhanced_sommerfeld_coefficient_mJ_per_K2_per_mol_of_atoms": 0.72, "density_g_per_cm3": 8.14, "volume_Å3_per_atom": 23.6, "magnetic_order": "none", "formation_energy_with_spin_orbit_eV_per_atom": -0.588, "band_gap_with_spin_orbit_eV": 0.0, "states_at_fermi_level_with_spin_orbit_per_eV_per_atom": 0.3, "dimensions_of_bonding": 3, "is_polar": false, "nearest_neighbours_Å": {"Pt–In": 2.71, "In–In": 3.06, "Ca–In": 3.23}, "neighbours": {"Ca": "13 In at 3.23 to 3.96 Å and 2 Pt at 3.27 Å", "Pt": "7 In (1 at 2.71, 2 at 2.73 and 4 at 2.81 Å) and 2 Ca at 3.27 Å", "In1": "6 In (2 at 3.06 and 4 at 3.12 Å) and 4 Ca at 3.65 Å", "In2": "1 Pt at 2.71 Å, 8 In (4 at 3.12 and 4 at 3.35 Å) and 3 Ca (1 at 3.23 and 2 at 3.96 Å)", "In3": "3 Pt (1 at 2.73 and 2 at 2.81 Å), 6 In at 3.06 to 3.35 Å and 3 Ca (2 at 3.30 and 1 at 3.47 Å)"}, "lowest_mixture_of_other_formulas": [{"formula": "CaIn2", "space_group": "P6_3/mmc", "share_of_atoms": 0.5, "formation_energy_eV_per_atom": -0.594, "structure_is_from": "the Materials Project"}, {"formula": "PtIn2", "space_group": "Fm-3m", "share_of_atoms": 0.5, "formation_energy_eV_per_atom": -0.608, "structure_is_from": "the Materials Project"}], "energy_above_that_mixture_meV_per_atom": 7}, "repeats": [{"of": "relaxation and ground state", "report": ["VASP relaxed CaPtIn₄ again in r²SCAN, from our DFT code's structure but with its own starting spins, with VASP's own PAW files and energies of the elements. Our DFT code's values are in brackets.", "It has space group Cmcm, with a = 4.470 Å (4.473 Å), b = 16.655 Å (16.647 Å), c = 7.620 Å (7.608 Å), and no atom shifted by more than 0.004 Å within the cell.", "Formation energy: −0.596 eV per atom (−0.594).", "Volume: 23.64 Å³ per atom (23.60).", "Gap: 0.00 eV (0.00)."], "run_times": {"this_calculation": ["The learned potential PET-OMat, finite-difference Hessian to precondition DFT's relaxation, 2 runs (12 atoms): 6 to 10 s each on 4 vCPUs (AMD EPYC)."]}}], "notes_on_the_results": {"notes": ["The relaxed crystal is itself among the listed phases, one built by analogy with a form of CaPdIn₄.", "No moments survive from a start with parallel spins."]}, "run_times": {"relaxation_and_ground_state": ["The learned potential PET-MAD, first guess at the structure, which DFT may not use (12 atoms): 17 s on 4 vCPUs (AMD EPYC).", "Our DFT code, r²SCAN single point, 2 runs (12 atoms): 14 s (144 k-points, light settings) and 18 s (45 k-points, spin-polarised) on 4 vCPUs (AMD EPYC).", "Our DFT code, r²SCAN single point, 2 runs (12 atoms): 9 s (144 k-points, spin-polarised, light settings) and 13 s (360 k-points) on 16 vCPUs (AMD EPYC).", "Our DFT code, r²SCAN relaxation (12 atoms, 160 k-points, 5 steps): 9 s on 16 vCPUs (AMD EPYC).", "Our DFT code, r²SCAN single point with band energies (12 atoms, 162 k-points, bands at 152 k-points): 15 s on 16 vCPUs (AMD EPYC).", "Our DFT code, r²SCAN single point with density of states (12 atoms, 80 k-points, 640-point k-mesh for the density of states): 17 s on 16 vCPUs (AMD EPYC).", "Our DFT code, r²SCAN+SOC single point with density of states (12 atoms, 80 k-points, 640-point k-mesh for the density of states): 44 s on 16 vCPUs (AMD EPYC).", "Together these used 32 vCPU-minutes."]}}